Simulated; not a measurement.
{"formula": "YScMg2Pd4", "space_group": "R-3m", "property": "Bader charges", "method": {"name": "r²SCAN, with Bader's analysis of the density", "program": "our DFT code", "known_error": "In our tests on over 100 crystals, our DFT code's and VASP's mean charges of an element differed by 0.01 e in the median, and by about 0.3 e at most, in perchlorates, where our DFT code's match a calculation with all the electrons."}, "notes": ["Sites are numbered by element in the order of the structure's list, and are given only where an element's atoms differ by 0.05 e or more.", "A Bader charge is not an oxidation state: in a salt it's usually smaller, and in an alloy it also counts how the atoms share the space.", "Our own script averages the atoms' charges, and gives any maximum of the density on a bond between two like atoms of a non-metal or metalloid to those atoms.", "Electrons between the atoms, as in an electride, count as an atom's unless the density has a maximum there."], "structure": {"cell": {"a": 4.631, "c": 23.171}, "sites": [["Y", "3a", 0, 0, 0], ["Sc", "3b", 0, 0, 0.5], ["Mg", "6c", 0, 0, 0.2471], ["Pd", "6c", 0, 0, 0.1275], ["Pd", "6c", 0, 0, 0.382]], "relaxed_in": "r²SCAN", "starting_structure": "a calculated one from the Alexandria database"}, "values": {"mean_charges_e": {"Y": 1.7, "Sc": 1.63, "Mg": 1.55, "Pd": -1.61}, "charges_of_unlike_sites_e": {"Pd1": -1.55, "Pd2": -1.67}, "mean_basin_volumes_Å3": {"Y": 14.4, "Sc": 10.6, "Mg": 6.1, "Pd": 26.6}}, "ground_state": {"method": "r²SCAN", "program": "our DFT code", "energy_above_hull_meV_per_atom": 20, "magnetic_order": "none"}, "run_times": {"this_property": ["Our DFT code, r²SCAN single point with Bader charges (8 atoms, 784 k-points): 21 s on 4 vCPUs (AMD EPYC)."]}}